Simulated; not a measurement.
{"formula": "Ba2La2Ge4O13", "space_group": "C2/c", "property": "refractive index and optical absorption", "method": {"name": "r²SCAN by independent particles, moved to HSE06's gap, without excitons, local fields, phonons or spin–orbit coupling", "program": "dft", "known_error": "In our tests on 54 crystals with direct gaps over 1.2 eV, it missed the refractive index measured below the gap by 3% on average, while Abbe numbers were about a quarter too high, and absorption near the edge was often only half the measured."}, "notes": ["r²SCAN misplaces the f levels of La, so the transitions from or to them are unreliable.", "The remaining notes are on the crystal's structure and ground state.", "The gap in r²SCAN is typically 20 to 30% too narrow, by our tests."], "structure": {"cell": {"a": 13.435, "b": 5.482, "c": 18.108, "beta": 105.72}, "sites": [["Ba", "8f", 0.1564, 0.007, 0.3327], ["La", "8f", 0.1189, 0.0124, 0.0882], ["Ge", "8f", 0.0664, 0.4542, 0.6867], ["Ge", "8f", 0.1188, 0.4657, 0.4584], ["O", "4e", 0, 0.6786, 0.25], ["O", "8f", 0.0142, 0.343, 0.9036], ["O", "8f", 0.0706, 0.1681, 0.4621], ["O", "8f", 0.0753, 0.2341, 0.1938], ["O", "8f", 0.166, 0.4097, 0.049], ["O", "8f", 0.1753, 0.2736, 0.7], ["O", "8f", 0.2009, 0.4573, 0.3984]], "relaxed_in": "r²SCAN", "starting_structure": "a guess, made by putting other elements into another crystal's structure, and relaxing or resizing it with learned potentials"}, "values": {"refractive_index_at_long_wavelengths": 1.81, "electronic_permittivity": 3.27, "refractive_index_at_589_nm": 1.83, "refractive_index_at_589_nm_by_polarisation": {"perpendicular to the bc plane": 1.82, "along c": 1.83, "along b": 1.85}, "birefringence_at_long_wavelengths": 0.03, "birefringence_at_589_nm": 0.031, "abbe_number": 49, "onset_of_direct_absorption_at_1_per_μm_eV": 5.8, "onset_above_band_gap_eV": 0.18, "onset_of_direct_absorption_at_10_per_μm_eV": 6.62, "direct_absorption_at_589_nm_per_μm": 0, "efficiency_of_an_ideal_solar_cell_0.5_μm_thick_by_direct_absorption_percent": 0.0}, "ground_state": {"method": "r²SCAN", "program": "dft", "energy_above_hull_meV_per_atom": 0, "magnetic_order": "none"}, "notes_on_the_results": {"notes": ["Every transition is moved up by 1.10 eV, which makes the least direct gap 5.62 eV, as in HSE06. That is also its band gap.", "The transition across r²SCAN's least direct gap, at Γ, is forbidden or nearly so: its Kane energy 2|p|²/m is under 0.01 eV. The first transition at that point whose mean Kane energy is 1 eV or more lies 0.12 eV higher.", "Some polarisation reaches 1 per μm at 5.76 eV, and at 5.97 eV all of them do, a spread of 0.21 eV. The first polarisation lies at 5° from a and the last at 27° from c, 83° apart.", "Up to 13 eV, the mean ε₂, smoothed by 0.1 eV, has peaks of 4.0 at 8.4 eV, 3.6 at 9.5 eV and 3.5 at 12.2 eV.", "The onsets share the error of HSE06's gap. In our tests on crystals other than halides to which it gave 4 to 6 eV, HSE06 missed 14 measured band gaps by 0.4 eV on average, nearly always too narrow, and 28 edges of absorption by as much, either way."]}, "run_times": {"this_property": ["HSE06 single point with band energies (42 atoms, 12 k-points, bands at 3 k-points): 45 s on 16 vCPUs (AMD EPYC).", "r²SCAN single point with independent-particle optics (42 atoms, 36 k-points, 377 bands, k·p interpolation between the k-points): 82 s on 16 vCPUs (AMD EPYC).", "r²SCAN single point with independent-particle optics (42 atoms, 36 k-points, 1 k-point for the optics, 150 empty bands): 40 s on 16 vCPUs (AMD EPYC).", "Together these used 45 vCPU-minutes."]}}